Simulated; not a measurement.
{"formula": "CaPtO3", "space_group": "Cmcm", "property": "relaxed structure and ground state", "method": {"name": "B3LYP", "program": "dft", "in_general": "The crystal is relaxed with density functional theory in a plane-wave PAW code, using B3LYP, a hybrid functional that was fitted to molecules, with a fifth of exact exchange, with spin. DFT starts from a learned potential's guess (PET-MAD or PET-OMat) where that lies near the starting structure, and from the starting structure too where the guess goes far. A few collinear magnetic orders are tried wherever a moment survives, and the relaxation keeps the starting symmetry unless such an order lowers it. All this is at 0 K, for perfectly ordered crystals, without zero-point energy, spin–orbit coupling, a Hubbard U or long-range dispersion forces. Here r²SCAN relaxes each crystal first and searches its magnetic orders. B3LYP then relaxes it again on a coarser k-mesh, and its energy is corrected to the usual mesh by the change that r²SCAN shows between the two. In HSE06, where we tested it, that leaves an error of about 2 meV per atom in an insulator, and up to 20 in a metal. Where both functionals give a crystal no moments and a gap of over 0.15 eV, and r²SCAN shows that the coarser mesh displaces its structure, that is corrected in the same way."}, "values": {"volume_Å3_per_atom": 11.75, "density_g_per_cm3": 8.0, "formation_energy_eV_per_atom": -1.76, "band_gap_eV": 3.36, "least_direct_gap_eV": 3.44, "magnetic_order": "none"}, "structure": {"cell": {"a": 3.158, "b": 10.067, "c": 7.392}, "sites": [["Ca", "4c", 0, 0.2524, 0.25], ["Pt", "4a", 0, 0, 0], ["O", "4c", 0, 0.9174, 0.25], ["O", "8f", 0, 0.3737, 0.5478]], "relaxed_in": "B3LYP", "starting_structure": "a measured one from the Crystallography Open Database", "before_relaxation": {"space_group": "Cmcm", "cell": {"a": 3.126, "b": 9.92, "c": 7.351}, "sites": [["Ca", "4c", 0, 0.25, 0.25], ["Pt", "4a", 0, 0, 0], ["O", "4c", 0, 0.9253, 0.25], ["O", "8f", 0, 0.377, 0.5451]]}}, "measured": ["Measured at an unlisted temperature: a = 3.126 Å, b = 9.920 Å and c = 7.351 Å (Ohgushi et al., Physics and Chemistry of Minerals, 2008; COD 9010961). That crystal was made under high pressure. The relaxed volume is 3.1% larger. In the measured cell, the relaxed fractional coordinates put every atom within 0.08 Å of its measured place."], "notes_on_the_results": {"notes": ["Relaxed CaPtO₃: space group Cmcm, 10 atoms in the primitive cell, 11.75 Å³ per atom, 8.00 g/cm³", "Neighbours: Ca has 8 O (2 at 2.29 and 6 at 2.52 Å). Pt has 6 O (2 at 2.03 and 4 at 2.06 Å) [PtO₆ octahedron, angles 80 to 100°]. O1 has 2 Pt at 2.03 Å (132° apart) and 2 Ca at 2.29 Å. O2 has 2 Pt at 2.06 Å (100° apart) and 3 Ca at 2.52 Å. The shortest Ca–Pt distance is 3.14 Å, Ca–Ca 3.16 Å and Pt–Pt 3.16 Å.", "Formation energy: −1.760 eV per atom, from fcc Ca (space group Fm-3m), fcc Pt (space group Fm-3m, ferromagnetic in the lowest state that our search found in B3LYP, unlike the real metal) and O₂ molecules.", "Magnetism: no moments.", "r²SCAN had relaxed the crystal to 11.42 Å³ per atom.", "Band gap (B3LYP): 3.36 eV, indirect, from a point near k = (0, 0.5, 0) to a point near k = (0.34, 1, 0.3). The least direct gap is 3.44 eV, at the zone-boundary point k = (0, 1, 0). On this structure r²SCAN's gap is 1.64 eV, from a point near k = (0.45, 1, 0) to a point near k = (0.34, 1, 0.3), and its least direct gap is 1.73 eV. Here k is in the reciprocal axes of the conventional cell."]}, "run_times": {"this_calculation": ["r²SCAN single point, 4 runs (10 atoms): from 4 s (48 k-points) to 12 s (400 k-points) on 4 vCPUs (AMD EPYC), summing to 34 s.", "r²SCAN relaxation (10 atoms, 96 k-points, 6 steps): 10 s on 4 vCPUs (AMD EPYC).", "B3LYP relaxation (10 atoms, 48 k-points, 6 steps): 28 s on 16 vCPUs (AMD EPYC).", "r²SCAN single point with band energies, 2 runs (10 atoms, 96 k-points): 5 s (bands at 31 k-points) and 7 s (bands at 101 k-points) on 4 vCPUs (AMD EPYC).", "B3LYP single point with band energies (10 atoms, 96 k-points, bands at 4 k-points): 13 s on 16 vCPUs (AMD EPYC).", "Together these used 15 vCPU-minutes."]}}